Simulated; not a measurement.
{"formula": "Y4MgS2", "space_group": "Cmcm", "property": "magnetic moments under pressure", "method": {"name": "r²SCAN+rVV10, from cells of slightly less and more volume with the shape and atoms relaxed, at 0 K", "program": "dft", "known_error": "In our tests of r²SCAN on three strongly magnetic metals, the net moment's fall with pressure was within 12% of the measured one in two of them, but three times too small in YFe₂, and in 29 crystals whose d ln m/d ln V was 1 or more, another meta-GGA found no magnetic order in half, and typically differed by a factor of two in the rest."}, "caution": "The crystal's structure or ground state is in some doubt; see the notes after the results.", "values": {"log_moment_slope_with_log_volume": null, "hydrostatic_bulk_modulus_GPa": 63.8}, "structure": {"cell": {"a": 3.966, "b": 13.107, "c": 13.642}, "sites": [["Y", "4a", 0, 0, 0], ["Y", "4c", 0, 0.4237, 0.25], ["Y", "8f", 0, 0.2639, 0.6143], ["Mg", "4c", 0, 0.1073, 0.25], ["S", "8f", 0, 0.3661, 0.0576]], "relaxed_in": "r²SCAN+rVV10", "starting_structure": "a calculated one from the Alexandria database"}, "ground_state": {"method": "r²SCAN+rVV10", "program": "dft", "energy_above_hull_meV_per_atom": 22, "magnetic_order": "ferromagnetic", "kind_of_order_is_decided_in_this_method": false}, "notes_on_the_results": {"notes": ["With 2% less and more volume (steps of 0.02 in ln V), and the shape and atoms relaxed, in the same magnetic order, the pressure changes by +1.40 and −1.15 GPa, which is a bulk modulus of 63.8 GPa. Each 1% of volume changes a by 0.31%, b by 0.31% and c by 0.37%.", "The moments are lost when stretched, so no slope is given. From the squeezed cell to the stretched one, the integral of the spin density's size is 0.094, 0.090 and 0.000 μB per atom.", "The remaining notes are on the crystal's structure and ground state.", "The magnetic order is undecided, since the lowest states are too close to rank with confidence. DFT often gives a metal weak moments that the real one lacks, so this one's may not be real."]}, "run_times": {"this_property": ["r²SCAN+rVV10 relaxation in a fixed cell, 11 runs (14 atoms, 324 k-points, spin-polarised): from 66 s (3 steps) to 1.9 min (4 steps) on 16 vCPUs (AMD EPYC), summing to 16 min."]}}